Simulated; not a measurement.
{"formula": "La2MgRuO6", "space_group": "R-3", "property": "surface energy and band edges", "of": {"face": "(0 0 0 1)", "terminations": ["Mg, with LaO3 at 1.11 Å beneath it as cut", "LaO3, with Ru at 1.09 Å beneath it as cut"]}, "method": {"name": "r²SCAN on a slab, with HSE06 for the band edges that are marked so", "program": "dft", "known_error": "We haven't tested such a face's values against measurement."}, "notes": ["The slab was started in the crystal's magnetic order, and no other was tried at the face.", "The moments are sizes, for each element's outermost atoms, however deep those lie. Each is within a sphere whose radius is about 0.4 of its atom's shortest bond, so a change in that bond at the face changes the value by that alone.", "The cut breaks 21.6 La–O (2.76 Å) and 10.8 Mg–O (2.04 Å) bonds per nm², for the two new faces together.", "The slab's two sides differ, so its energy and stress are their means, and any pair of numbers is in the order of the terminations.", "The slab's atoms weren't shaken in DFT, so any distortion that orders the orbitals at the face may have been missed. In our tests with a U on six faces whose ions have a choice of orbitals, shaking lowered two surface energies, by 12 and 23%.", "The slab is bare and stoichiometric. A learned potential (PET-OMat) chose its cut and starting positions, from which r²SCAN relaxed it, with its middle held. A reconstruction may have been missed.", "The remaining notes are on the crystal's structure and ground state.", "r²SCAN can choose the wrong magnetic order, or give one to a crystal that really has none."], "caution": "The crystal's structure or ground state is in some doubt; see the notes after the results.", "values": {"mean_surface_energy_J_per_m2": 1.55, "ionisation_energy_eV": null, "electron_affinity_eV": null, "mean_tensile_surface_stress_averaged_over_directions_N_per_m": 0.7, "outer_atoms_move_out_from_slab_middle_A": [{"Mg": -0.2}, {"O": -0.05, "La": -0.19}], "moment_within_spheres_of_topmost_atoms_μB": [{"Ru": 0.75}, {"Ru": 1.46}], "their_moment_within_spheres_in_the_crystal_μB": [{"Ru": 1.15}, {"Ru": 1.15}]}, "structure": {"cell": {"a": 5.667, "c": 13.215}, "sites": [["La", "6c", 0, 0, 0.2521], ["Mg", "3a", 0, 0, 0], ["Ru", "3b", 0, 0, 0.5], ["O", "18f", 0.0034, 0.4265, 0.2484]], "relaxed_in": "r²SCAN", "starting_structure": "a calculated one, made by putting other elements into a structure from the Materials Project or the Crystallography Open Database and relaxing it with the learned potential PET-OMat", "slab": {"atoms": 50, "thickness_A": 22.0, "surface_cell": {"a": 5.67, "b": 5.67, "gamma": 120.0}}}, "ground_state": {"method": "r²SCAN", "program": "dft", "energy_above_hull_meV_per_atom": 7, "magnetic_order": "ferromagnetic"}, "notes_on_the_results": {"notes": ["Once relaxed, the slab seems to have an electric field inside, which tilts its levels from one face to the other. So its levels are unreliable, and aren't given as values.", "Another cut of this face gives 1.45 J/m².", "The remaining notes are on the crystal's structure and ground state.", "The crystal lies 7 meV per atom above another structure of this formula, one from our own calculations in space group P2_1/c.", "Without a U, the gap in r²SCAN of a compound with moments on an open d shell can be several times too narrow.", "The ground state leaves out spin–orbit coupling, which is strong on Ru, and can change or remove the moments, and with them the order and any gap."]}, "run_times": {"this_property": ["The learned potential PET-OMat, first guess at the structure, which DFT may not use (10 atoms): 8 s on 4 vCPUs (AMD EPYC).", "The learned potential PET-OMat, screening and relaxations of candidate slabs, 3 runs (at most 96 atoms): from 1.8 min (1 face) to 3.9 min (13 faces) on 16 vCPUs, summing to 7.5 min.", "r²SCAN relaxation in a fixed cell, 14 runs (spin-polarised, cell with vacuum): from 41 s (30 atoms, 16 k-points, 10 steps) to 8.0 min (50 atoms, 49 k-points, 9 steps) on 16 vCPUs, summing to 46 min.", "r²SCAN single point, 24 runs (spin-polarised): from 15 s (10 atoms, 260 k-points) to 13 min (100 atoms, 60 k-points, cell with vacuum) on 16 vCPUs (AMD EPYC), summing to 49 min.", "r²SCAN single point, 2 runs (10 atoms, spin-polarised): 28 s (200 k-points) and 39 s (288 k-points) on 4 vCPUs (AMD EPYC).", "r²SCAN single point with band energies, 4 runs (spin-polarised, cell with vacuum): from 2.7 min (50 atoms, 100 k-points, bands at 14 k-points) to 8.2 min (100 atoms, 15 k-points, bands at 22 k-points) on 16 vCPUs, summing to 22 min.", "r²SCAN single point with band energies, 2 runs (10 atoms, bands at 1 k-point, spin-polarised): 9 s (4×4×4 k-mesh) and 13 s (162 k-points) on 4 vCPUs (AMD EPYC).", "HSE06 single point with band energies (10 atoms, 4×4×4 k-mesh, bands at 2 k-points, spin-polarised): 29 s on 16 vCPUs (AMD EPYC).", "HSE06 single point, 5 runs (spin-polarised, cell with vacuum): from 3.1 min (30 atoms, 16 k-points) to 16 min (60 atoms, 12 k-points) on 16 vCPUs (AMD EPYC), summing to 35 min.", "Together these used 43 vCPU-hours.", "These runs were for 6 cuts of its faces together."]}}